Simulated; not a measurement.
{"formula": "Au2ZrIn", "space_group": "Fm-3m", "property": "optical response and colour of a metal", "method": {"name": "r²SCAN", "program": "dft", "known_error": "In our tests on 21 metals, its reflectance near 633 nm missed the measured one by 4 percentage points in the median, but by 19 to 28 in copper, TiN and AuAl₂, and in an earlier test by 38 in VN."}, "notes": ["The spectrum is that of independent particles, without local fields or spin–orbit coupling. The free electrons' damping isn't calculated, but taken as 0.1 eV. The transitions between bands are smeared by 0.1 eV, and their lifetimes, which would smooth peaks and dips, are left out.", "A reflectance is a flat surface's at normal incidence, and the colour is that of its mirror reflection in daylight. They and ε are means over polarisations. The film is free-standing and has that mean ε, and the sunlight is AM1.5G. The sphere is far smaller than the wavelength, and a value for a range is a mean over photon energy.", "r²SCAN puts the filled d bands of Au too high, so any transitions from them begin too low, in a true metal by some tenths of an eV.", "The lowest plasmon is taken as the first energy at which ε₁ rises through zero with an ε₂ under 2, or under 5 if that zero is sharp. The strongest peak of energy loss can lie far higher. Over 8 eV ε₁ often grazes zero, so the plasmon can be many eV wide, and another zero could have counted. Its energy hasn't been tested against measurement."], "structure": {"cell": {"a": 6.77}, "sites": [["Au", "8c", 0.25, 0.25, 0.25], ["Zr", "4a", 0, 0, 0], ["In", "4b", 0.5, 0.5, 0.5]], "relaxed_in": "r²SCAN", "starting_structure": "a measured one from the Crystallography Open Database"}, "values": {"unscreened_plasma_energy_of_free_electrons_eV": 5.3, "lowest_plasmon_eV": 12.46, "interband_onset_eV": null, "reflectance_percent": {"450 nm": 56, "550 nm": 57, "633 nm": 59, "650 nm": 59}, "permittivity_at_633_nm": {"ε1": -1.3, "ε2": 26}, "interband_ε2": {"0.5 eV": 12, "0.75 eV": 12, "1 eV": 15, "1.25 eV": 22, "1.5 eV": 34, "2 eV": 26, "3 eV": 12, "5 eV": 9.6}, "plasmonic_quality_−ε1/ε2_at_633_nm": 0.05, "colour_CIELAB": {"L*": 81, "a*": 1, "b*": 3, "C*": 3}, "sunlight_absorbed_by_an_opaque_piece_percent": 42, "daylight_through_a_10_nm_film_percent": 20, "absorption_of_a_small_sphere_in_water_um2_per_um3": {"400 to 700 nm": 15, "700 to 1350 nm": 4.3}, "mean_interband_ε2_from_800_to_2500_nm": 19}, "ground_state": {"method": "r²SCAN", "program": "dft", "energy_above_hull_meV_per_atom": 29, "magnetic_order": "none"}, "notes_on_the_results": {"notes": ["The mean ε₁ first rises through zero at 0.94 eV, but with an ε₂ of 17 that is too damped to count as a plasmon. The lowest zero that is sharp, or has little loss, is the plasmon at 12.46 eV.", "Up to 8 eV, the mean ε₂ of the transitions between bands has local peaks of 38 at 1.6 eV and 12 at 4.7 eV. It is already over 1 at 0.3 eV, the lowest energy that is looked at, so no onset is given. A clear window, in which it stays under 1 just above the plasmon, is looked for only where the plasmon lies under 5 eV.", "Between 0.5 and 5 eV, a small sphere of it in water absorbs with its most prominent peak at 3.96 eV, where its cross-section for each volume is 50 μm² per μm³ and ε is −1.4 + 7.9i. The sphere's plasmon needs ε₁ near −3.5 and a small ε₂."]}, "run_times": {"this_property": ["r²SCAN single point with independent-particle optics (4 atoms, 9×9×9 k-mesh, 29 empty bands): 66 s on 4 vCPUs (AMD EPYC 9R45)."]}}